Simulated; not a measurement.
{"formula": "AuTe2F", "space_group": "Cm", "property": "surface energy and work function", "of": {"face": "(1 0 0)", "terminations": ["F, with Te at 1.44 Å beneath it as cut", "Te, with Au at 1.09 Å beneath it as cut"]}, "method": {"name": "r²SCAN+rVV10 on a slab", "program": "dft", "known_error": "In our r²SCAN tests, work functions were 0.2 eV too low on average and up to 0.7 (37 faces of 16 crystals), and five elements' mean surface energies within 21% of measurement; compounds' are untested."}, "notes": ["The surface stress is rough: in our test on one face of a metal, it went from 0.8 to 1.9 N/m with the mesh and the thickness.", "Layers, chains or molecules can stay where the learned potential left them, with forces under the limit, so the outer atoms' moves are unsure.", "The cut breaks no bond between nearest neighbours.", "The slab's two sides differ, so its energy and stress are their means, and any pair of numbers is in the order of the terminations.", "The slab is bare and stoichiometric. A learned potential (PET-OMat) chose its cut and starting positions, from which r²SCAN+rVV10 relaxed it, with its middle held. A reconstruction may have been missed, and no other thickness was tried.", "The values leave out spin–orbit coupling."], "caution": "The crystal's structure or ground state is in some doubt; see the notes after the results.", "structure": {"cell": {"a": 10.976, "b": 3.994, "c": 4.589, "beta": 103.56}, "sites": [["Au", "2a", 0, 0, 0], ["Te", "2a", 0.3876, 0, 0.6532], ["Te", "2a", 0.6019, 0, 0.3617], ["F", "2a", 0.2529, 0, 0.9083]], "relaxed_in": "r²SCAN+rVV10", "starting_structure": "a calculated one from the Open Quantum Materials Database", "slab": {"atoms": 12, "thickness_A": 16.0, "surface_cell": {"a": 3.99, "b": 4.59, "gamma": 90.0}}}, "values": {"mean_surface_energy_J_per_m2": 0.29, "cleavage_energy_meV_per_A2": 35.9, "work_function_eV": [6.58, 4.44], "mean_tensile_surface_stress_averaged_over_directions_N_per_m": 0.1, "outer_atoms_move_out_from_slab_middle_A": [{"F": -0.16}, {"Te": 0.05}]}, "ground_state": {"method": "r²SCAN+rVV10", "program": "dft", "energy_above_hull_meV_per_atom": 85, "magnetic_order": "none"}, "notes_on_the_results": {"notes": ["The remaining notes are on the crystal's structure and ground state.", "The ground state's bands, in r²SCAN+rVV10, touch or overlap only slightly, and that functional can close a real gap."]}, "run_times": {"this_property": ["The learned potential PET-OMat, first guess at the structure, which DFT may not use (4 atoms): 9 s on 4 vCPUs (AMD EPYC).", "The learned potential PET-OMat, screening and relaxations of candidate slabs, 3 runs (at most 112 atoms): from 40 s (1 face) to 2.9 min (13 faces) on 16 vCPUs (AMD EPYC), summing to 4.7 min.", "r²SCAN+rVV10 relaxation in a fixed cell, 4 runs (cell with vacuum): from 40 s (12 atoms, 80 k-points, 6 steps) to 5.0 min (32 atoms, 30 k-points, 11 steps) on 16 vCPUs, summing to 8.1 min.", "r²SCAN+rVV10 single point, 8 runs: from 29 s (12 atoms, 168 k-points, cell with vacuum) to 2.0 min (32 atoms, 63 k-points, cell with vacuum) on 16 vCPUs (Intel Xeon), summing to 7.8 min.", "Together these used 5.5 vCPU-hours.", "These runs were for 4 cuts of its faces together."]}}